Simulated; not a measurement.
{"formula": "GaAl4Sb5", "space_group": "Imm2", "property": "point defect", "of": {"defect": "Sb vacancy", "site": ["Sb", "2b", 0, 0.5, 0.7476]}, "method": {"name": "DD-RSH-CAM supercell at one k-point, with the atoms held where r²SCAN+rVV10 left them after a search in PBEsol, and corrected for its size", "program": "Our DFT code for the hybrid's energies, with VASP 6.6.1 for the search and the defect's orbitals, our DFT code for the band gap and the permittivities, and pydefect 0.10.1 for the correction", "known_error": "Seven anion vacancies' levels were 0.2 eV from measured ones on average. Those checks against measurement, and any on this hybrid's levels in the notes, took its energies from VASP, and weren't repeated with our DFT code's, which are used here."}, "notes": ["Charges from +3 to −3 were calculated, in a supercell of 50 atoms whose images lie 10.7 Å apart. There, at one mean-value k-point, away from Γ, VASP relaxed 23 defect structures with PBEsol, and then, with r²SCAN+rVV10, the best at each charge that the defect held. A relaxation stops, often at its first step in the second functional, once it is predicted to gain under 4 meV more in the first or 8 meV in the second, and that gain is counted. One that runs out of steps may have up to 50 meV left. The size correction (after Kumagai and Oba) uses a static permittivity of 12.2 to 12.3 by axis. Of three sites it is on the one that is lowest at a charge of +3, by 0.18 and 0.32 eV in PBEsol. Its other charges were started only there, and on another site its levels may differ.", "The remaining notes are on the crystal's structure and ground state.", "The gap in r²SCAN+rVV10 is typically 20 to 30% too narrow, by our tests.", "With spin–orbit coupling a gap in r²SCAN+rVV10 is usually too narrow, so it needn't be nearer the real one than the gap without."], "caution": "Some of these results are doubtful; see the notes after them.", "values": {"host_band_gap_eV": 1.64, "stable_charges": [1, -1, -3], "further_charges_may_be_stable": true, "transition_levels": [{"charges": "+1/-1", "above_valence_band_eV": 0.66, "below_conduction_band_eV": 0.98}, {"charges": "-1/-3", "above_valence_band_eV": 1.1, "below_conduction_band_eV": 0.55}]}, "structure": {"cell": {"a": 4.35, "b": 21.729, "c": 6.142}, "sites": [["Ga", "2a", 0, 0, 0], ["Al", "4d", 0, 0.1996, 0.0005], ["Al", "4d", 0, 0.4004, 0.0001], ["Sb", "2b", 0, 0.5, 0.7476], ["Sb", "4d", 0, 0.0994, 0.7503], ["Sb", "4d", 0, 0.2999, 0.7506]], "relaxed_in": "r²SCAN+rVV10", "starting_structure": "a calculated one from the Materials Project"}, "ground_state": {"method": "r²SCAN+rVV10", "program": "our DFT code", "energy_above_hull_meV_per_atom": 1, "magnetic_order": "none"}, "notes_on_the_results": {"notes": ["VASP then ran DD-RSH-CAM on seven of the defect's structures and on the perfect cell, with the atoms held. Those are the states that were stable in r²SCAN or might become so, and the hybrid hasn't tested any other charge. The valence-band top is the perfect cell's highest level, moved by r²SCAN's step from its k-point to the true top, and the gap of 1.6 eV is DD-RSH-CAM's by our DFT code. These values leave out spin–orbit coupling, which narrows the ground state's gap by 0.22 eV. DD-RSH-CAM's share of exact exchange falls from 100% at short range to 9% at long range, which is the inverse of the crystal's electronic permittivity, and is half way between at 0.4 Å. Our DFT code then ran each of VASP's DD-RSH-CAM supercells again, with its own PAW files, starting from VASP's spins, and sought no other spin. The hybrid's energies and forces, the potentials for its size corrections and the perfect cell's levels are all our DFT code's. VASP's runs give only the shapes and heights of the defect's orbitals, which decide whether a state counts, and the atoms' shares of the spin.", "As the Fermi level rises through the gap, the defect's charge goes from +1 to −1, then −3. (+1/−1) lies 0.66 eV above the valence-band top and 0.98 eV below the conduction-band bottom. It takes more than one electron at once, but there the charge 0 lies 0.08 eV higher, so near that a negative U isn't shown. (−1/−3) lies 1.10 eV above the valence-band top and 0.55 eV below the conduction-band bottom. It takes more than one electron at once (negative U), and there the charge −2 lies 0.15 eV higher.", "Counting from the valence-band top, the study from r²SCAN+rVV10's energies, in HSE06's gap of 1.6 eV, has (+1/−1) at 0.61 eV; (−1/−3) at 0.96 eV. That puts (+1/−1) 0.99 eV and (−1/−3) 0.64 eV below HSE06's conduction-band bottom.", "At a charge of +1, its 2 nearest Ga (at first 2.65 Å away) move about 0.35 Å outwards, and its 2 nearest Al (at first 2.66 Å away) move about 0.6 Å inwards. At a charge of −1, its 2 nearest Ga (at first 2.65 Å away) move about 0.5 Å inwards, and its 2 nearest Al (at first 2.66 Å away) move about 0.55 Å inwards. At a charge of −3, one Al atom nearby moves 2.6 Å, into the empty site, and then has 2 Ga at 2.50 Å and 1 Al at 2.55 Å.", "At a charge of −3 it has in effect become Al on Sb's site beside a vacancy of Al. No barrier to that change was calculated, so a plain vacancy may persist, with other levels. Only the nearest neighbours are listed, so longer bonds may be left out."]}, "run_times": {"this_property": ["Our DFT code, r²SCAN DFPT permittivity and Born charges with their ground state (10 atoms, 64 k-points, 432-point k-mesh for the density and further k-points of its own for the field's response): 61 s on 16 vCPUs (Intel Xeon).", "Our DFT code, RPA@r²SCAN dielectric matrix at one q-point with its ground state (10 atoms, 4 k-points, 1,211 empty bands, 150 eV screening cutoff): 42 s on 16 vCPUs (AMD EPYC).", "Our DFT code, DD-RSH-CAM single point (10 atoms, 64 k-points): 2.1 min on 16 vCPUs (AMD EPYC).", "Our DFT code, DD-RSH-CAM's screened stand-in single point with band energies (10 atoms, 64 k-points, bands at 5 k-points): 3.5 min on 16 vCPUs (AMD EPYC).", "Our DFT code, r²SCAN single point, 2 runs (10 atoms): 7 s (36 k-points) and 18 s (200 k-points) on 4 vCPUs (Intel Xeon).", "Our DFT code, r²SCAN single point with band energies, 4 runs (10 atoms): from 9 s (36 k-points, bands at 10 k-points) to 20 s (36 k-points, bands at 62 k-points) on 4 vCPUs, summing to 60 s.", "Our DFT code, HSE06 single point with band energies (10 atoms, 64 k-points, bands at 3 k-points): 2.0 min on 16 vCPUs (AMD EPYC).", "Our DFT code, r²SCAN DFPT Γ-point phonons, permittivity and Born charges with their ground state (10 atoms, 64 k-points, 432-point k-mesh for the density and further k-points of its own for the field's response): 2.0 min on 16 vCPUs (AMD EPYC).", "pydefect, finite-size charge corrections, 38 runs: 1 to 4 s each on 4 vCPUs, summing to 84 s.", "Our DFT code, DD-RSH-CAM single point of a supercell, 8 runs (1 k-point): from 66 s (49 atoms) to 7.0 min (49 atoms, spin-polarised) on 4 vCPUs (Intel Xeon), summing to 33 min.", "Its runs, timed or not, include those on the perfect crystal, and the semilocal search for the defect's structures."]}}